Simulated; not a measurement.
{"formula": "Ta2NiAs", "space_group": "Amm2", "property": "electric field gradients and quadrupole couplings", "method": {"name": "r²SCAN", "program": "our DFT code", "known_error": "In our tests on 74 crystals, 83 quadrupole couplings of various elements lay typically 10% from the measured ones, and within 25% four times in five, though small ones can be far off."}, "notes": ["The gradients are for atoms at rest. Vzz is the tensor's principal value of largest size. A coupling is the size of eQVzz/h, for the isotope's tabulated quadrupole moment Q (Stone, IAEA, INDC(NDS)-0833, 2021). A site's number counts its element's sites in the structure's order.", "Spin–orbit coupling is left out, which can move the gradients at and beside Ta. In our tests it moved some heavy elements' by next to nothing, and Bi's in Bi₂Se₃ by over half.", "The gradient at Ni is less sure than the known error says. In our repeats of gradients over 0.3 × 10²¹ V/m² that passed our other checks, our DFT code's and VASP's sizes differed by over a quarter at 17 of 48 sites of Ni and 12 of 44 of Ir, against 4% of all others."], "caution": "Some of these results are doubtful; see the notes after them.", "values": {"sites": {"Ta1": {"Vzz_1e21_V_per_m2": -21.8, "asymmetry": 0.28, "isotope": "181Ta", "quadrupole_coupling_size_MHz": 1674, "highest_NQR_line_MHz": 356}, "Ta2": {"Vzz_1e21_V_per_m2": 22.7, "asymmetry": 0.4, "isotope": "181Ta", "quadrupole_coupling_size_MHz": 1741, "highest_NQR_line_MHz": 367}, "Ni": {"Vzz_1e21_V_per_m2": -2.32, "asymmetry": 0.74, "isotope": "61Ni", "quadrupole_coupling_size_MHz": 9.08, "highest_NQR_line_MHz": 4.94}, "As": {"Vzz_1e21_V_per_m2": 3.55, "asymmetry": 0.66, "Vzz_axis": "along c", "isotope": "75As", "quadrupole_coupling_size_MHz": 26.7, "highest_NQR_line_MHz": 14.3}}}, "structure": {"cell": {"a": 3.606, "b": 3.431, "c": 9.812}, "sites": [["Ta", "2a", 0, 0, 0], ["Ta", "2b", 0.5, 0, 0.3232], ["Ni", "2a", 0, 0, 0.7371], ["As", "2b", 0.5, 0, 0.5967]], "relaxed_in": "r²SCAN", "starting_structure": "a calculated one from the Alexandria database"}, "ground_state": {"method": "r²SCAN", "program": "our DFT code", "energy_above_hull_meV_per_atom": 60, "magnetic_order": "none"}, "notes_on_the_results": {"notes": ["By Löwdin's projections, As's p orbital along the axis of Vzz holds 1.24 electrons, and the two across it 1.28 each on average. These counts move charge from anions to cations, so they compare only between sites with like neighbours, and to about 0.03 electron. In our tests an imbalance of under 0.2 electron followed the gradient poorly.", "At Ta1, Ta2 and Ni, a coarser mesh of k-points may change the gradient by up to a quarter, or by 0.04 × 10²¹ V/m² where it is small.", "The remaining notes are on the crystal's structure and ground state.", "Another structure of this formula, one from Alexandria in space group P2_1/m, lies 31 meV per atom below the crystal."]}, "run_times": {"this_property": ["Our DFT code, r²SCAN single point with electric field gradients, 2 runs (4 atoms): 12 s (6,912 k-points) and 28 s (16,896 k-points) on 16 vCPUs (AMD EPYC).", "Our DFT code, r²SCAN single point (4 atoms, 3,600 k-points): 68 s on 4 vCPUs (Intel Xeon).", "Together these used 15 vCPU-minutes."]}}